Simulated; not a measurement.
{"film": "amorphous sp²-bonded BN", "guest": "Ag", "charge": "+1", "method": "Plane-wave PAW DFT in our DFT code, at Γ, in fixed periodic cells with one added atom of the guest. Many starts were proposed by a learned potential, and r²SCAN found every structure here, with a cutoff of 330 eV, coarse grids and a held total spin. Energies are single points at those structures, with a free spin and the program's search for lower electronic states, in r²SCAN, r²SCAN+rVV10 and PBEsol at 570 eV, and in HSE06 and DD-PBE0 at 510 eV. (The cutoffs are smooth, and the program's warnings quote their upper ends, 10% higher.) Another method may prefer another site, spin or path than r²SCAN's. DD-PBE0 is PBE0 with 1/ε∞ of exact exchange, here 0.27. A full shell with a wide gap was tested for a magnetic state only in r²SCAN. There is no spin–orbit coupling, and no thermal or zero-point term. A cell's highest filled and lowest empty Kohn–Sham levels are given where they lie at the guest, shifted for its images, which can put them outside the gap.", "cells": "The film is modelled by 5 periodic cells, with no surface, which were chosen from 12 for a low energy and a wide gap. Each was built from chosen groups, with no dangling bond, by Wooten, Winer and Weaire's bond switching on our own rough springs, at a chosen 2.1 g/cm³, so its chemistry is assumed, and a deposited film has more defects. The learned potential PET-MAD-S 1.6 then relaxed each, with or without a brief anneal, and kept whichever of 20 or more local disturbances lowered it, and r²SCAN+rVV10 relaxed it to zero stress. This record uses 3 of them.", "check_against_measurements": "This film and charge haven't been checked. In the method's main check, which it missed, singly charged ions' barriers in SiO₂ and As₂Se₃ were about a quarter too low. Six looser comparisons were from 56% too low to 31% too high, and four disputed or doubtful measurements were missed by factors of 2 to 9.", "known_errors": "Cells' barriers scatter by a median 21% of their mean. A missed chain leaves a barrier too high, and a missed site too low. Searched twice as hard from another seed, 11 barriers under 2.8 eV moved by a mean of 7% (37% at worst). Higher ones are usually too high: 11 moved by a mean of 12% (39% at worst), mostly downwards. The RPA, at r²SCAN's structures, differed from 113 full shells' barriers by a mean of 4%, and VASP's r²SCAN from 14 barriers by 1%. In cells four times as large, 9 barriers at charge +1 moved by a mean of 1.4%, and 3 other saddles weren't found again. Real films have rarer and deeper traps, and other defects, than a few small cells do.", "film_alone": {"atoms_in_a_cell": {"B": 66, "N": 66}, "density_g_per_cm3": 2.14, "r²SCAN_permittivity_at_Γ_as_a_median_of_three_cells": {"static": 5.74, "optical": 3.69}, "gap_at_Γ_eV": {"r²SCAN": 2.53, "r²SCAN+rVV10": 2.5, "PBEsol": 1.99, "HSE06": 3.39, "DD-PBE0": 4.33}, "flaws_summed_over_these_cells": {"B with 4 bonds": 2}}, "definitions": "A cell's barrier is the highest top on the lowest chain of hops found that takes the guest from its lowest site to a site at least 10 Å away, and counts from the lowest site. The search, in r²SCAN, pulled the guest from the low sites in many directions, ran elastic bands between some of them, converged the saddles that mattered, and relaxed to both sides of each. The other methods were run only at the first site and r²SCAN's one or two highest tops, so they can miss their own highest. It's that atom's own barrier, with no field and no other defect. The charge is the whole cell's, and the barrier has no correction for its images. The film's strain energy is that of its atoms as they stand, with the guest taken away, over the untouched film. Its lasting change compares the last site with the first, each emptied and relaxed. Two of the film's atoms count as bonded up to 0.33 Å over their covalent radii's sum, unless both are Si, Ge, B or P and they share two or more N, O or C neighbours. A bond is listed as broken or made only if their distance also changes by over 0.5 Å, and a metal's contacts with metals, Si or Ge aren't listed.", "this_charge's_mean_energy_over_the_stablest_at_mid-gap_eV": {"r²SCAN": 0.0, "HSE06": 0.0}, "mean_barrier_eV": {"r²SCAN": 1.57, "r²SCAN+rVV10": 1.58, "PBEsol": 1.38, "HSE06": 1.58, "DD-PBE0": 1.59}, "methods_spread_percent_of_r²SCAN's": 13, "methods_agree_on_the_cells'_order": false, "rates": {"about": "log₁₀ of the rate a second of such a move, from each method's mean barrier, with an assumed prefactor of 10¹³ a second, no field, and the film and the charge unchanged. An error of 0.2 eV is 1.5 powers of ten at 400 °C.", "100 °C": {"r²SCAN": -8.2, "r²SCAN+rVV10": -8.3, "PBEsol": -5.6, "HSE06": -8.3, "DD-PBE0": -8.5, "r²SCAN's_slowest_and_fastest_cells": [-15.2, -4.1]}, "400 °C": {"r²SCAN": 1.2, "r²SCAN+rVV10": 1.2, "PBEsol": 2.7, "HSE06": 1.2, "DD-PBE0": 1.1, "r²SCAN's_slowest_and_fastest_cells": [-2.7, 3.5]}}, "by_cell": {"cell 1": {"search": "2 paths that a learned potential proposed, 186 pulls (4 of them drawing together atoms of the film that had lost a bond) and 8 bands met 51 sites and 17 converged saddles, in 9,507 force calls, of which the last 3,657 gained little or nothing.", "barrier_eV": {"r²SCAN": 2.09, "r²SCAN+rVV10": 2.13, "PBEsol": 1.98, "HSE06": 1.97, "DD-PBE0": 1.95, "RPA on r²SCAN's orbitals, at Γ only, with a screening cutoff of 400 eV": 2.09}, "r²SCAN": {"lowest_site": {"film's_bonds_changed": {"broken": {"B–N": 3}, "made": {"B–N": 4}}, "neighbours_Å": "N 2.10, N 2.26, B 2.87", "guest's_Bader_charge_e": 0.54, "cell's_moment_μB": 0, "film's_strain_energy_eV": -0.32, "atoms_within_3.6_Å_of_the_guest_xyz": "N 0.74 -1.89 0.56; N -0.02 2.05 -0.95; B -0.48 2.66 0.33; B 1.40 1.95 -1.35; B 0.01 -2.86 -0.02; B 2.37 -0.28 -1.61; N 1.63 0.79 -2.26; B -2.30 -1.84 0.11; B 2.93 0.07 0.83; B 1.95 2.36 0.82; N 0.60 2.88 1.29; N -1.41 -2.86 -0.49; N -2.32 -1.68 1.52; B 1.91 -2.27 1.31; B 0.61 0.34 -3.20; N 3.24 0.14 -0.54; N -1.98 2.63 0.30; N -3.07 0.62 1.13; B -3.33 0.24 -0.23; B -2.64 -0.39 2.06; N -3.10 -1.09 -0.80; N 2.75 1.37 1.55; N 2.27 -1.63 -2.01; N 2.86 -1.21 1.62; B -2.58 1.97 1.43; B -0.62 2.88 -1.98; N 0.30 -1.07 -3.41"}, "highest_top": {"distance_from_the_lowest_site_Å": 7.5, "film's_bonds_changed_since_then": "none", "neighbours_Å": "N 2.17, B 2.19, N 2.38, N 2.39, N 2.41, N 2.55", "guest's_Bader_charge_e": 0.6, "cell's_moment_μB": 0, "film's_strain_energy_eV": 0.23, "atoms_within_3.6_Å_of_the_guest_xyz": "N -1.80 -1.18 0.31; B 1.79 -0.74 -1.02; N -1.91 1.29 0.58; N 2.33 -0.45 0.26; N 1.43 0.39 -1.90; B -2.45 0.11 -0.01; N 0.16 1.63 1.95; B -1.23 1.43 1.88; N 1.91 1.99 -0.06; B 1.56 1.81 -1.46; B -1.69 -2.11 -0.83; B 2.75 0.89 0.38; N 1.63 -2.12 -1.31; B -1.70 -1.83 1.65; B 1.20 2.63 1.09; B 2.68 -1.45 1.22; B 1.14 -0.07 -3.24; N -1.50 -1.13 2.89; N -0.97 -3.38 -0.66; B 1.11 1.63 2.99; B -2.50 2.56 0.34; B 1.72 -3.15 -0.27"}, "hops": [{"top_eV": 1.62, "neighbours_at_the_top_Å": "N 2.33, N 2.38, B 2.54, N 2.62, B 2.65, N 2.69, N 2.72, B 2.77", "next_site_eV": 1.05, "neighbours_there_Å": "N 2.24, N 2.33, B 2.38, N 2.45", "guest_moves_Å": 5.5, "film's_largest_move_Å": 0.2}, {"top_eV": 2.09, "neighbours_at_the_top_Å": "N 2.17, B 2.19, N 2.38, N 2.39, N 2.41, N 2.55", "next_site_eV": 0.97, "neighbours_there_Å": "N 2.36, N 2.38, N 2.50, B 2.55", "guest_moves_Å": 4.7, "film's_largest_move_Å": 0.2}], "film's_bonds_changed_at_the_end": "none", "lasting_change_in_the_film_eV": 0.0}}, "cell 2": {"search": "190 pulls and 6 bands met 21 sites and 4 converged saddles, in 5,998 force calls, of which the last 3,677 gained little or nothing.", "barrier_eV": {"r²SCAN": 1.27, "r²SCAN+rVV10": 1.27, "PBEsol": 1.12, "HSE06": 1.33, "DD-PBE0": 1.34}, "r²SCAN": {"lowest_site": {"film's_bonds_changed": {"broken": {"B–N": 1}, "made": {"B–N": 2}}, "neighbours_Å": "N 2.21, N 2.34, N 2.72", "guest's_Bader_charge_e": 0.58, "cell's_moment_μB": 0, "film's_strain_energy_eV": -2.46, "atoms_within_3.6_Å_of_the_guest_xyz": "N -0.64 0.48 2.05; N 0.39 -0.48 -2.25; N 1.23 -2.42 0.24; B -1.75 1.33 1.65; N -0.72 -2.04 1.75; B 1.88 -0.49 -2.11; B -0.25 0.73 -2.79; B -0.46 -1.71 -2.36; B -0.90 -0.92 2.80; B 1.32 -2.53 -1.16; B 0.40 0.59 3.07; N -1.66 0.80 -2.57; B 0.37 -2.84 1.35; B 1.61 2.24 1.86; B 3.24 0.48 0.72; B 2.55 -2.05 0.78; N 3.01 -0.84 1.32; N 2.78 1.71 1.19; N 2.49 -1.76 -1.72; N -3.05 0.65 1.59; N -1.60 2.75 1.51; B -2.49 -0.37 -2.47; N 0.85 3.24 1.13; N 0.18 -2.93 -1.99"}, "highest_top": {"distance_from_the_lowest_site_Å": 5.5, "film's_bonds_changed_since_then": "none", "neighbours_Å": "B 2.36, N 2.54, N 2.58, B 2.59, N 2.65, B 2.65", "guest's_Bader_charge_e": 0.59, "cell's_moment_μB": 0, "lowest_empty_level": {"over_the_film's_valence_edge_eV": 1.5, "share_on_the_guest": 0.32}, "film's_strain_energy_eV": -2.54, "atoms_within_3.6_Å_of_the_guest_xyz": "B -0.24 0.91 2.16; N -1.65 1.83 -0.62; N -0.23 -0.61 2.49; B 1.50 -1.48 -1.50; N 1.10 -0.40 -2.37; B -0.31 -0.14 -2.63; B -0.64 2.12 -1.56; N 1.07 1.44 2.16; B 1.04 -1.41 2.24; N -2.78 -0.38 -0.70; N 0.53 -2.59 -1.40; N -1.31 1.97 1.86; N -0.63 1.25 -2.74; B -2.25 -1.42 -1.56; N -1.22 -1.28 -2.59; B -1.73 2.61 0.61; B -3.06 -0.75 0.66; B -2.93 1.07 -0.86; N 2.80 -1.59 -0.93; B 2.29 0.67 2.36; N 2.34 -0.79 2.30; N 2.33 1.78 -1.93; B 1.84 0.79 -2.88; B -0.31 -2.43 -2.55; N 0.28 3.26 -1.43"}, "hops": [{"top_eV": 1.27, "neighbours_at_the_top_Å": "B 2.36, N 2.54, N 2.58, B 2.59, N 2.65, B 2.65", "next_site_eV": 0.55, "neighbours_there_Å": "B 2.27, N 2.37, N 2.42, B 2.43, N 2.44", "guest_moves_Å": 10.5, "film's_largest_move_Å": 0.2, "lesser_sites_passed": 2}], "film's_bonds_changed_at_the_end": "none", "lasting_change_in_the_film_eV": 0.0}}, "cell 3": {"search": "11 paths that a learned potential proposed, 337 pulls (6 of them drawing together atoms of the film that had lost a bond) and 14 bands met 87 sites and 33 converged saddles, in 15,574 force calls, of which the last 3,800 gained little or nothing.", "barrier_eV": {"r²SCAN": 1.36, "r²SCAN+rVV10": 1.33, "PBEsol": 1.05, "HSE06": 1.46, "DD-PBE0": 1.47}, "r²SCAN": {"lowest_site": {"film's_bonds_changed": {"broken": {"B–N": 5}, "made": {"B–N": 8}}, "neighbours_Å": "N 2.24, N 2.31, N 2.61", "guest's_Bader_charge_e": 0.61, "cell's_moment_μB": 0, "film's_strain_energy_eV": -2.85, "atoms_within_3.6_Å_of_the_guest_xyz": "N 0.37 2.14 -0.55; N 0.20 -2.29 0.26; N 1.85 -0.28 -1.82; B -1.22 -2.47 0.60; N -0.04 -1.88 -2.24; B 1.83 2.29 -0.17; B 0.34 -2.76 -1.13; B 1.82 1.12 -2.11; B 1.19 -2.46 1.32; N -2.28 -2.01 -0.29; B 1.03 -1.08 -2.73; B 0.06 2.44 -2.02; B -0.03 3.21 0.40; N -0.16 2.98 1.81; N 0.81 1.71 -2.97; N 2.57 -2.25 1.10"}, "highest_top": {"distance_from_the_lowest_site_Å": 6.2, "film's_bonds_changed_since_then": "none", "neighbours_Å": "N 2.15, B 2.30, B 2.33, N 2.36", "guest's_Bader_charge_e": 0.56, "cell's_moment_μB": 0, "film's_strain_energy_eV": -2.77, "atoms_within_3.6_Å_of_the_guest_xyz": "N 0.67 -2.00 -0.42; B -0.72 2.02 -0.81; B -0.26 0.44 2.27; N -1.93 1.33 -0.28; B 1.90 -1.38 -0.96; B -0.41 -2.31 -1.38; N 0.15 2.73 0.08; N -1.72 0.33 2.11; N -0.70 -1.34 -2.45; B -2.46 1.00 1.12; N 0.48 -0.65 2.78; N 0.43 1.73 2.39; N -0.45 2.01 -2.25; N 2.94 -0.98 -0.01; B 0.96 -2.89 0.71; B 0.54 -0.83 -2.98; B -2.84 0.73 -1.28; N 1.82 -1.17 -2.38; B 0.04 2.82 1.56; B 2.62 -1.22 1.45; N 1.96 -2.45 1.63"}, "hops": [{"top_eV": 1.36, "neighbours_at_the_top_Å": "N 2.15, B 2.30, B 2.33, N 2.36", "next_site_eV": 0.51, "neighbours_there_Å": "N 2.11, N 2.16, B 2.52, N 2.58, N 2.67, B 2.68", "guest_moves_Å": 10.2, "film's_largest_move_Å": 0.5, "lesser_sites_passed": 3}], "film's_bonds_changed_at_the_end": {"made": {"B–N": 1}}, "lasting_change_in_the_film_eV": 0.0}}}, "run_times": ["further relaxations at one charge, in r²SCAN at the searches' cutoff, in our DFT code, 3 runs (133 atoms): 49 to 76 s each on one H100.", "a stretch of the search for hops, in r²SCAN at the searches' cutoff, in our DFT code, 5 runs (133 atoms): 338 to 961 s each on one H100.", "searches for saddles and their ends with a learned potential, and not DFT, 4 runs (133 atoms): 350 to 446 s each on one shared H100.", "saddles from proposed paths, in r²SCAN at the searches' cutoff, in our DFT code, 2 runs (133 atoms): 78 to 203 s each on one H100.", "single points in r²SCAN, with the search for lower states, in our DFT code, 9 runs (132 to 133 atoms): 61 to 192 s each on 8 vCPUs (AMD EPYC 9755).", "single points in r²SCAN, then r²SCAN+rVV10, then PBEsol, with the search for lower states, in our DFT code, 6 runs (133 atoms): 92 to 111 s each on 8 vCPUs (AMD EPYC 9755).", "single points in HSE06, then DD-PBE0, with the search for lower states, in our DFT code, 6 runs (133 atoms): 13 to 23 s each on one H100.", "relaxations of the film with the guest taken out, in r²SCAN at the searches' cutoff, in our DFT code, 3 runs (132 atoms): 217 to 430 s each on 4 vCPUs (AMD EPYC 9755).", "single point with r²SCAN, then the RPA, in our DFT code, 2 runs (133 atoms): 36 to 48 s each on one H100.", "bands that could complete a lower chain, in r²SCAN at the searches' cutoff, in our DFT code (133 atoms): 21 s on one H100."]}